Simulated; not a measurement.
{"formula": "LiRh(CO3)2", "space_group": "R-3", "property": "orbital make-up of the electronic states", "method": {"name": "r²SCAN, with Löwdin's projections of the states", "program": "our DFT code", "known_error": "In our tests on 61 crystals, our DFT code and VASP agreed within 0.05 eV on a centre and 1 point on a share nine times in ten, but another choice of orbitals often changes a share by 10 to 60% of itself, and typically moves a centre by 0.1 eV, or by 0.3 for an early metal's d and 0.7 for a metal's p."}, "notes": ["Our DFT code projects the states on free atoms' orbitals, made orthogonal by Löwdin's method, and our own script averages over energy, so counts and shares are approximate.", "A shell's centre is the mean energy of the middle 80% of its filled states, over all its element's atoms, and its marks are the means around their 10% and 90% points. Its count includes its share of the bonds, so a formally empty shell has one too.", "What a shell has below the lowest energy that is counted, as in the 2s bands of N, O and F, is left out, so its count can be short.", "Energies are from the valence-band top, and states are counted down to −12 eV. A shell may have gaps between its marks, so its centre is a mean and needn't be a level. Weight in a distant band can pull a mark far out, and the centre too.", "The shares of the highest filled and the lowest empty state are means over any states that are degenerate with them. Those within 0.3 eV can differ, since a flatter band nearby can outweigh that state.", "The rest of the states lies in shells that aren't named, such as most elements' outer s, or in no orbital, as between the atoms. Most metals' empty p shells aren't projected on, so their neighbours' counts and shares take in part of that weight.", "The remaining notes are on the crystal's structure and ground state.", "In our tests on compounds of Rh, Ir, Pd, Pt or Au with oxygen or a halogen, the gap in r²SCAN was typically 30 to 50% narrower than HSE06's, which may itself be too wide."], "structure": {"cell": {"a": 4.615, "c": 14.831}, "sites": [["Li", "3a", 0, 0, 0], ["Rh", "3b", 0, 0, 0.5], ["C", "6c", 0, 0, 0.2447], ["O", "18f", 0.0023, 0.2794, 0.2459]], "relaxed_in": "r²SCAN", "starting_structure": "a calculated one, made by putting other elements into a structure from the Materials Project or the Crystallography Open Database and relaxing it with the learned potential PET-OMat"}, "values": {"filled_shells": {"Rh 4d": {"electrons_per_atom": 7.3, "centre_eV": -1.8, "lower_mark_eV": -6.6, "upper_mark_eV": -0.2}, "C 2p": {"electrons_per_atom": 1.4, "centre_eV": -7.26, "lower_mark_eV": -8.2, "upper_mark_eV": -4.5}, "O 2p": {"electrons_per_atom": 4.7, "centre_eV": -4.56, "lower_mark_eV": -8.6, "upper_mark_eV": -1.6}}, "shares_within_0.3_eV_of_the_valence_band_top_percent": {"Rh 4d": 63, "O 2p": 34, "C 2p": 1, "the rest": 1}, "shares_within_0.3_eV_of_the_conduction_band_bottom_percent": {"Rh 4d": 54, "O 2p": 31, "C 2p": 8, "the rest": 7}, "shares_of_the_highest_filled_state_percent": {"Rh 4d": 61, "O 2p": 38, "the rest": 1}, "shares_of_the_lowest_empty_state_percent": {"Rh 4d": 52, "O 2p": 31, "C 2p": 11, "the rest": 7}}, "ground_state": {"method": "r²SCAN", "program": "our DFT code", "energy_above_hull_meV_per_atom": 0, "magnetic_order": "none"}, "run_times": {"this_property": ["Our DFT code, r²SCAN single point with density of states (10 atoms, 7×7×7 k-mesh, 14×14×14 k-mesh for the density of states): 20 s on 16 vCPUs (Intel Xeon)."]}}